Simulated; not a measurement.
{"film": "amorphous La₂Si₂O₇", "guest": "Cd", "method": "Plane-wave PAW DFT in our DFT code, at Γ, in fixed periodic cells with one added atom of the guest. Many starts were proposed by a learned potential, and r²SCAN found every structure here, with a cutoff of 330 eV, coarse grids and a held total spin. Energies are single points at those structures, with a free spin and the program's search for lower electronic states, in r²SCAN, r²SCAN+rVV10 and PBEsol at 570 eV, and in HSE06 and DD-PBE0 at 510 eV. (The cutoffs are smooth, and the program's warnings quote their upper ends, 10% higher.) Another method may prefer another site, spin or path than r²SCAN's. DD-PBE0 is PBE0 with 1/ε∞ of exact exchange, here 0.31. A full shell with a wide gap was tested for a magnetic state only in r²SCAN. There is no spin–orbit coupling, and no thermal or zero-point term. A cell's highest filled and lowest empty Kohn–Sham levels are given where they lie at the guest, shifted for its images, which can put them outside the gap.", "cells": "The film is modelled by 6 periodic cells, with no surface, which were chosen from 8 for a low energy, a wide gap and few dangling bonds. First the learned potential PET-MAD-S 1.6 quenched them from the melt at a median rate of about 70 K/ps, with springs to keep hot anions from pairing. r²SCAN, in an earlier build of our DFT code, then aged each by keeping whichever of over 100 local disturbances lowered it, and r²SCAN+rVV10 relaxed it to zero stress. This record uses 2 of them.", "check_against_measurements": "We found no measured energy of solution or charge level to check these against. Ten ions' bonds in silica, two silicate glasses and As₂Se₃ were a mean of 3.7% from those in X-ray absorption, and mostly too long, which missed our mark of 3%. The measured ions have compensating charges nearby, which these lack, and six are in a glass of another composition.", "known_errors": "Cells scatter by a median 0.14 eV, and in 10 trials another seed's first search moved the stablest energy by a mean of 0.15 eV (each about 6% of a typical one), and at worst by 0.65 eV. In cells four times as large, 9 energies at charge +1 moved by a mean of 0.02 eV (about 1%), 16 at +2 by 0.10 eV (2%), and 10 at higher charges by 0.25 eV (5%), and at worst by 0.53 eV. About a tenth of charged sites have a potential that is centred away from the guest, and can be further off. VASP's r²SCAN, at the same structures, differed from 21 energies of solution by a mean of 0.04 eV (1.5%). A search twice as hard found a site over 0.1 eV lower for 16 of 81 charges, and ended that much higher for 3. Real films have rarer and deeper sites, and other defects, than a few small cells do, and their density may differ.", "film_alone": {"atoms_in_a_cell": {"La": 20, "O": 70, "Si": 20}, "density_g_per_cm3": 4.71, "r²SCAN_permittivity_at_Γ_as_a_median_of_three_cells": {"static": 13.55, "optical": 3.24}, "gap_at_Γ_eV": {"r²SCAN": 4.78, "r²SCAN+rVV10": 4.72, "PBEsol": 4.19, "HSE06": 6.01, "DD-PBE0": 7.32}}, "definitions": "An energy of solution is that of moving one atom from its own crystal (hcp Cd, relaxed in each semilocal method on a dense mesh), or from the vacuum, to the lowest site found in a cell. Any electrons go to or from the middle of that method's gap. A real contact sets another Fermi level, and each eV higher adds the charge × 1 eV, so a negative energy needn't mean that the metal dissolves. A charge is the whole cell's, and needn't be the guest's oxidation state. Its images are corrected by Kumagai and Oba's scheme. Charges from 0 to +2 were tried. A learned potential relaxed over 100 starts in a cell, in its voids and its bonds, and at each charge r²SCAN relaxed the lowest few and some others. In cell 1 r²SCAN also started from low sites found there for Ca, Bi and Mg. In cell 2 r²SCAN also started from low sites found there for Sn, V and Bi. The guest replaces no atom, so a slow reaction with the film could end lower. A charge has values only if r²SCAN leaves no loose electron, hole or spin in the film in at least half of the cells, though the film's own bonds may take up or give a pair of electrons. A level under 0 or over the gap lies in a band. Two of the film's atoms count as bonded up to 0.33 Å over their covalent radii's sum, unless both are Si, Ge, B or P and they share two or more N, O or C neighbours. A bond is listed as broken or made only if their distance also changes by over 0.5 Å, and a metal's contacts with metals, Si or Ge aren't listed.", "stablest_charge_at_mid-gap": {"r²SCAN": "+2", "r²SCAN+rVV10": "+2", "PBEsol": "+2", "HSE06": "+2", "DD-PBE0": "+2"}, "mean_charge_levels_over_the_valence_edge_eV": {"r²SCAN": {"+2/0": 2.96}, "r²SCAN+rVV10": {"+2/0": 2.96}, "PBEsol": {"+2/0": 2.53}, "HSE06": {"+2/0": 3.68}, "DD-PBE0": {"+2/0": 4.46}}, "methods_agree_on": {"the_stablest_charge": true, "the_sign_from_its_crystal": true, "the_sign_from_the_free_atom": true}, "by_charge": {"0": {"mean_from_its_crystal_eV": {"r²SCAN": 1.41, "r²SCAN+rVV10": 1.21, "PBEsol": 1.45}, "mean_from_the_free_atom_eV": {"r²SCAN": 0.34, "r²SCAN+rVV10": -0.12, "PBEsol": 0.25, "HSE06": 0.91, "DD-PBE0": 0.86}, "r²SCAN_lowest_sites": {"cell 1": {"from_its_crystal_eV": 1.27, "film's_bonds_changed": {"broken": {"La–O": 7}, "made": {"La–O": 10}}, "neighbours_Å": "O 2.31, O 2.48, O 2.54, La 3.27", "guest's_Bader_charge_e": 0.21, "cell's_moment_μB": 0, "highest_filled_level": {"over_the_film's_valence_edge_eV": 2.46, "share_on_the_guest": 0.5}, "atoms_within_3.6_Å_of_the_guest_xyz": "O -1.07 -0.31 2.02; O 1.32 -1.73 1.18; O -0.28 2.37 0.87; O -0.82 -2.98 0.01; O -3.07 0.43 0.45; Si -2.66 -0.39 1.82; Si 0.33 -3.03 1.15; La -0.74 -2.00 -2.48; La 1.71 2.77 -0.54; O -0.12 1.60 -2.91; O 1.21 -0.77 -3.13; O -2.62 1.29 -1.90; O -2.90 -1.42 -1.48; Si -3.40 0.07 -1.08"}, "cell 2": {"film's_bonds_changed": {"broken": {"La–O": 9}, "made": {"La–O": 8}}, "neighbours_Å": "O 2.40, O 2.59, La 3.25, La 3.48", "guest's_Bader_charge_e": 0.16, "cell's_moment_μB": 0, "highest_filled_level": {"over_the_film's_valence_edge_eV": 1.48, "share_on_the_guest": 0.53}, "atoms_within_3.6_Å_of_the_guest_xyz": "O -1.99 0.73 -1.13; O 0.21 -0.37 -2.56; O -2.71 -1.25 0.41; O -0.30 -0.79 3.10; O -0.54 2.84 -1.46; La 2.05 0.14 2.52; La 1.26 -2.42 -1.80; O -0.62 1.86 2.64; O 3.01 1.23 -0.65; Si -2.04 2.36 -1.15; Si -3.24 -0.28 -0.75; O 1.72 2.52 1.63; O 3.18 -1.14 0.73; La -2.43 0.27 2.48; La 1.48 1.94 -2.54"}}}, "+1": {"mean_from_its_crystal_eV": {"r²SCAN": 1.27, "r²SCAN+rVV10": 1.03, "PBEsol": 1.47}, "mean_from_the_free_atom_eV": {"r²SCAN": 0.2, "r²SCAN+rVV10": -0.3, "PBEsol": 0.28, "HSE06": 0.72, "DD-PBE0": 0.54}, "r²SCAN_lowest_sites": {"cell 1": {"from_its_crystal_eV": 0.89, "charge_correction_in_that_eV": 0.07, "film's_bonds_changed": {"broken": {"La–O": 28, "Si–O": 1}, "made": {"La–O": 29, "Si–O": 1}}, "neighbours_Å": "O 2.28, O 2.41, O 2.48, O 2.51, O 2.59, La 3.31", "guest's_Bader_charge_e": 0.85, "cell's_moment_μB": 1.0, "guest's_Hirshfeld_moment_μB": 0.41, "highest_filled_level": {"over_the_film's_valence_edge_eV": 2.92, "share_on_the_guest": 0.41}, "lowest_empty_level": {"over_the_film's_valence_edge_eV": 4.02, "share_on_the_guest": 0.36}}, "cell 2": {"charge_correction_in_that_eV": 0.13, "film's_bonds_changed": {"broken": {"La–O": 28, "Si–O": 1}, "made": {"La–O": 29, "Si–O": 1}}, "neighbours_Å": "O 2.17, O 2.30, O 2.58, O 2.61, Si 3.03, La 3.56", "guest's_Bader_charge_e": 0.77, "cell's_moment_μB": 1.0, "guest's_Hirshfeld_moment_μB": 0.42, "highest_filled_level": {"over_the_film's_valence_edge_eV": 2.45, "share_on_the_guest": 0.42}, "lowest_empty_level": {"over_the_film's_valence_edge_eV": 3.44, "share_on_the_guest": 0.39}, "atoms_within_3.6_Å_of_the_guest_xyz": "O 1.82 0.60 -1.03; O 0.51 -0.54 2.18; O 1.32 -2.21 0.14; O -0.17 -0.71 -2.50; Si 0.70 -2.09 1.64; O -2.44 -0.95 -1.20; O -2.10 1.81 -0.95; Si -2.94 0.48 -0.54; O -0.87 -2.56 1.61; O -2.98 0.38 1.08; Si -1.49 -1.64 -2.34; La 0.52 1.60 -2.99; O 0.94 2.65 1.98; La -1.38 3.04 1.23"}}}}, "doubts": ["Some of these results are doubtful; see the notes after them."], "notes_on_the_results": {"doubts": ["At charge 0 in cell 1, a site that was lower only by the film's own settling was passed over.", "At charge 0 in cell 2, the film ends 0.11 eV lower in r²SCAN once the guest is taken out again, and that gain isn't counted.", "At charge +1 in cell 1, the film ends 0.59 eV lower in r²SCAN once the guest is taken out again, and that gain isn't counted.", "At charge +1 in cell 2, the film ends 0.36 eV lower in r²SCAN once the guest is taken out again, and that gain isn't counted.", "At charge +2 in cell 1, the film ends 0.59 eV lower in r²SCAN once the guest is taken out again, and that gain isn't counted.", "At charge +2 in cell 2, the film ends 0.36 eV lower in r²SCAN once the guest is taken out again, and that gain isn't counted."]}, "run_times": ["the guest's starting places, by geometry alone, 2 runs: 10 to 12 s each on 4 vCPUs (AMD EPYC 9755).", "relaxations with a learned potential, and not DFT, 12 runs (111 atoms): 7 to 41 s each on one shared H100.", "relaxations at each charge, in r²SCAN at the searches' cutoff, in our DFT code, 2 runs (111 atoms): 69 to 76 s each on one H100.", "relaxations at each charge, in r²SCAN at the searches' cutoff, in our DFT code, 8 runs (111 atoms): 185 to 621 s each on 4 vCPUs (AMD EPYC 9755).", "relaxations of the film with the guest taken out, in r²SCAN at the searches' cutoff, in our DFT code, 8 runs (110 atoms): 111 to 456 s each on 4 vCPUs (AMD EPYC 9755).", "single points in r²SCAN, with the search for lower states, in our DFT code, 6 runs (110 atoms): 64 to 332 s each on 8 vCPUs (AMD EPYC 9755).", "single points in r²SCAN, then r²SCAN+rVV10, then PBEsol, with the search for lower states, in our DFT code, 8 runs (110 to 111 atoms): 94 to 339 s each on 8 vCPUs (AMD EPYC, AMD EPYC 9755, Intel Xeon).", "single points in HSE06, then DD-PBE0, with the search for lower states, in our DFT code, 2 runs (110 atoms): 14 to 22 s each on one H200.", "single points in HSE06, then DD-PBE0, with the search for lower states, in our DFT code, 6 runs (111 atoms): 16 to 28 s each on one H100.", "the free atom in r²SCAN, in our DFT code (1 atoms): 21 s on 8 vCPUs (AMD EPYC).", "the free atom in r²SCAN+rVV10, in our DFT code (1 atoms): 33 s on 8 vCPUs (AMD EPYC).", "the free atom in PBEsol, in our DFT code (1 atoms): 8 s on 8 vCPUs (AMD EPYC).", "the free atom in HSE06, in our DFT code (1 atoms): 29 s on 8 vCPUs (AMD EPYC).", "the free atom in DD-PBE0, in our DFT code (1 atoms): 46 s on 8 vCPUs (AMD EPYC 9755).", "the guest's own crystal, relaxed in r²SCAN, in our DFT code (2 atoms): 21 s on 8 vCPUs (AMD EPYC).", "the guest's own crystal, relaxed in r²SCAN+rVV10, in our DFT code (2 atoms): 26 s on 8 vCPUs (AMD EPYC).", "the guest's own crystal, relaxed in PBEsol, in our DFT code (2 atoms): 16 s on 8 vCPUs (AMD EPYC)."]}